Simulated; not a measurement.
{"property": "formation energy and charge levels of a defect in a 2D semiconductor or insulator", "host": "monolayer WSe₂ (2H)", "formula": "WSe2", "defect": "Co on a site of W beside O on a site of Se", "symbol": "Co_W–O_Se", "series": ["Atoms on a site of W, beside O on a site of Se, in monolayer WSe₂, with what is put in changing", "Monolayers with Co on the site of a cation beside O on the site of an anion, with the host changing"], "method": "Plane-wave PAW DFT in our DFT code, on a free-standing monolayer that repeats only in its plane, with no symmetry and no vibrations. r²SCAN+rVV10 made 102 rough relaxations in a cell of 48 sites at one k-point, from different sites, remade bonds, random moves and net spins, and from the lowest neutral shapes among 120 relaxations in the learned potential PET-MAD and in another. r²SCAN+rVV10 relaxed the lowest few at each charge in the main cell of 108 sites at Γ, and HSE06, which has no dispersion here, relaxed the lowest few of those, and each charge's shape at the next. r²SCAN+rVV10 also tried HSE06's lowest. rev-vdW-DF2 relaxed only r²SCAN+rVV10's lowest, or failing that HSE06's. Each of these three functionals has its own lattice, which is held. Forces were brought under 0.025 eV/Å. The charges from −2 to +2 were tried. The screened hybrid is a single point on HSE06's structure. It is r²SCAN with a share of exact exchange that follows the sheet's calculated screening, from 6% at short range to 100% at long range. Spin–orbit coupling is only in the values that name it, which are single points with any moment along the normal. Each listed charge's lowest state in the main cell was tested by our DFT code's search for lower electronic states. A charged cell is corrected to a lone defect by our own form of the dielectric-slab correction (after Komsa and others, Phys. Rev. X 4, 031044), with r²SCAN+rVV10's static polarisabilities and the far atoms' potentials.", "lab_check_and_known_error": "This kind missed its lab check for levels, sites and ionisation energies, and passed it for the type of doping. The levels were measured by tunnelling in Mo and W dichalcogenides on substrates, while these sheets are free, and are themselves uncertain by 0.1 to 0.35 eV. With spin–orbit shifts added, HSE06's one-electron levels missed 21 measured depths by 0.30 eV on average (14% of the gap, against a mark of 10%), mostly by being shallower, and ordered 87% of clearly different pairs rightly. Its charge transition levels missed 12 by 0.29 eV (15%), the screened hybrid's by 0.27 (14%), and both ordered only 55% rightly. HSE06 had the measured type of doping in 24 of 26 cases, and the site, shape or spin in 10 of 14, some of them measured on thicker crystals, and two hosts' ionisation energies missed by 3% on average. Before doubtful measurements were set aside those were 25 of 29, 10 of 15 and, for three hosts, 6%. No formation energy was checked against a measurement. In r²SCAN+rVV10, and mostly in Mo and W dichalcogenides, a cell about twice as large moved formation energies and levels by 0.02 eV on average (under 1% of the mean energy or gap), though a shallow carrier's can move by 0.2. In that functional VASP repeated 49 formation energies to 0.02 eV on average (0.7% of their mean size), and 99 levels to under 0.01 eV (0.3% of the gap). In 59 cases from across this kind, a search with three times the starts found an HSE06 state that was over 0.1 eV lower (4% of a typical gap) at 10 of 195 charges, by up to 0.85 eV, though at none in a Mo or W dichalcogenide.", "definitions": "A defect counts as named while its guests stay near their sites and no other atom leaves its own by most of a bond. Other defects of the same atoms, such as swaps, weren't searched in full. Charge transition levels are thermodynamic, between the lowest shapes and spins found at each charge, and include the weakly screened energy of charging a sheet in vacuum. Of the band gaps, only the screened hybrid's and G₀W₀'s have that energy too, so a level just beyond another method's edge (a negative depth) can be inside a free sheet's gap. The screened hybrid's depths can be a few tenths of an eV too large, as its gap is mostly wider than G₀W₀'s and lacks spin–orbit coupling. A substrate or a dielectric would narrow the gap, and make donors and acceptors shallower. A carrier spreads over the cell if its mean weight on the outer half of the atoms is over 60% of that on all. A charge that is only such a carrier isn't counted, and a method that doesn't hold a charge has no value for its levels. A defect that is positive at mid-gap acts as a donor, and one that is negative as an acceptor, while a neutral one may still be a deep trap. There two charges are given where a level lies within 0.1 eV, and a neutral defect's spread carrier counts as given up. The screening length is 2π times the in-plane polarisability. One-electron levels are Kohn–Sham eigenvalues above that method's valence band, aligned by the far atoms with no charge correction. They're among the ten bands on either side of the last filled one, less those that spread over the cell. Without spin or spin–orbit coupling each holds two electrons. HSE06's solid reservoirs have r²SCAN+rVV10's cells, which are scaled to its own minimum unless they hold layers, chains or molecules. In a limit that is rich in one of the host's elements, the monolayer sets the other's, and no further compound is considered. A method in which the monolayer is unstable against its elements has no such limits. Heights count from the bent sheet, and nearest atoms are in Å from the defect's middle, with z along the normal. Moments are Hirshfeld's. A small v is a vacancy.", "notes": ["The functionals differ over magnetic metals, and HSE06 suits them least, so formation energies from metallic Co are less sure, though the levels don't rest on that. In HSE06, r²SCAN+rVV10 and rev-vdW-DF2 that metal has 2.0, 1.7 and 1.6 μB, and a cohesion of 3.2, 4.9 and 5.2 eV an atom.", "Co_W–O_Se(+1) is counted, in r²SCAN+rVV10 and the runs that start from it, with a net spin of 0 μB and another shape. There: One Co lies 0.29 Å along the normal and 0.34 Å sideways from a site of W, with 5 Se at 2.31 (×2), 2.40 (×2) and 2.45 Å and 4 W at 3.05 (×2) and 3.31 (×2) Å. One O lies 0.51 Å inwards and 0.40 Å sideways from a site of Se, with 2 W at 1.96 Å. The two sites are 2.53 Å apart. The Co and the O are 3.03 Å apart.", "Co_W–O_Se(0) is counted, in r²SCAN+rVV10 and the runs that start from it, with a net spin of 1 μB and another shape. There: One Co lies 0.28 Å along the normal and 0.44 Å sideways from a site of W, with 5 Se at 2.30, 2.33, 2.36, 2.41 and 2.48 Å and 3 W at 2.94, 3.01 and 3.22 Å. One O lies 0.52 Å inwards and 0.37 Å sideways from a site of Se, with 2 W at 1.94 and 1.99 Å. The two sites are 2.52 Å apart. The Co and the O are 3.08 Å apart.", "Co_W–O_Se(-1) is counted, in r²SCAN+rVV10 and the runs that start from it, with a net spin of 2 μB and another shape. There: One Co lies 0.27 Å along the normal and 0.48 Å sideways from a site of W, with 5 Se at 2.31 (×2), 2.37 (×2) and 2.52 Å and 4 W at 2.93 (×2) and 3.40 (×2) Å. One O lies 0.53 Å inwards and 0.33 Å sideways from a site of Se, with 2 W at 1.97 Å. The two sites are 2.53 Å apart. The Co and the O are 3.09 Å apart.", "In HSE06 the level to the charge +2 lies well inside the valence band, and isn't listed."], "host_values": {"lattice_constants_Å": {"HSE06": [3.287], "r²SCAN+rVV10": [3.299], "rev-vdW-DF2": [3.304]}, "bonds_in_HSE06_Å": {"W–Se": [2.52]}, "band_gap_eV": {"HSE06": 2.08, "screened hybrid": 2.58, "r²SCAN+rVV10": 1.7, "rev-vdW-DF2": 1.6, "r²SCAN+rVV10 with spin–orbit coupling": 1.41, "G₀W₀ from r²SCAN, on HSE06's structure": 2.35}, "valence_band_from_the_vacuum_eV": {"HSE06": -5.47, "screened hybrid": -5.77, "r²SCAN+rVV10": -5.34, "rev-vdW-DF2": -5.31, "r²SCAN+rVV10 with spin–orbit coupling": -5.09}, "static_screening_length_in_r²SCAN+rVV10_Å": 44.1, "formation_energy_eV_per_formula_unit": {"HSE06": -1.94, "r²SCAN+rVV10": -1.62, "rev-vdW-DF2": -1.48}}, "formation_energy_when_neutral_eV": {"caution": "Some of these results are doubtful; see the notes after them.", "from hcp Co, O₂ gas, bcc W and solid Se (P3_121)": {"HSE06": 1.68, "r²SCAN+rVV10": 1.14, "rev-vdW-DF2": 0.84}, "on the two limits": "They are lower bounds, since a guest's own compounds with the host's elements may form first, which can raise them by several eV.", "W-rich, with Co from hcp Co and O from O₂ gas": {"HSE06": 0.7, "r²SCAN+rVV10": 0.33, "rev-vdW-DF2": 0.09}, "Se-rich, with Co from hcp Co and O from O₂ gas": {"HSE06": -0.27, "r²SCAN+rVV10": -0.48, "rev-vdW-DF2": -0.65}, "notes_on_the_results": {"caution": ["At the charge 0, r²SCAN+rVV10 has another shape or spin than HSE06, and rev-vdW-DF2 starts from that."]}}, "energy_to_part_it_into_its_two_neutral_defects_eV": {"HSE06": 0.27, "r²SCAN+rVV10": 0.25, "rev-vdW-DF2": 0.31}, "charge_with_the_Fermi_level_at_mid_gap": {"HSE06": "0", "screened hybrid": "0", "r²SCAN+rVV10": "0", "rev-vdW-DF2": "0"}, "charges_stable_within_the_gap": {"HSE06": [1, 0, -1], "screened hybrid": [1, 0, -1, -2]}, "charge_transition_levels": [{"transition": "(+1/0)", "from_the_vacuum_eV": {"HSE06": -5.3, "screened hybrid": -5.34, "r²SCAN+rVV10": -5.16, "rev-vdW-DF2": -5.12, "r²SCAN+rVV10 with spin–orbit coupling": -5.13}, "above_the_valence_band_eV": {"HSE06": 0.17, "screened hybrid": 0.43, "r²SCAN+rVV10": 0.18, "rev-vdW-DF2": 0.19, "r²SCAN+rVV10 with spin–orbit coupling": -0.05}, "below_the_conduction_band_eV": {"HSE06": 1.9, "screened hybrid": 2.15, "r²SCAN+rVV10": 1.52, "rev-vdW-DF2": 1.41, "r²SCAN+rVV10 with spin–orbit coupling": 1.46}, "notes_on_the_results": {"caution": ["At the charge +1, r²SCAN+rVV10 has another shape or spin than HSE06, and rev-vdW-DF2 starts from that. At the charge 0, r²SCAN+rVV10 has another shape or spin than HSE06, and rev-vdW-DF2 starts from that."]}}, {"transition": "(0/-1)", "from_the_vacuum_eV": {"HSE06": -4.31, "screened hybrid": -4.28, "r²SCAN+rVV10": -4.18, "rev-vdW-DF2": -4.14, "r²SCAN+rVV10 with spin–orbit coupling": -4.16}, "above_the_valence_band_eV": {"HSE06": 1.17, "screened hybrid": 1.49, "r²SCAN+rVV10": 1.16, "rev-vdW-DF2": 1.18, "r²SCAN+rVV10 with spin–orbit coupling": 0.93}, "below_the_conduction_band_eV": {"HSE06": 0.91, "screened hybrid": 1.09, "r²SCAN+rVV10": 0.54, "rev-vdW-DF2": 0.42, "r²SCAN+rVV10 with spin–orbit coupling": 0.48}, "notes_on_the_results": {"caution": ["At the charge 0, r²SCAN+rVV10 has another shape or spin than HSE06, and rev-vdW-DF2 starts from that. At the charge -1, r²SCAN+rVV10 has another shape or spin than HSE06, and rev-vdW-DF2 starts from that."]}}, {"transition": "(-1/-2)", "caution": "Some of these results are doubtful; see the notes after them.", "from_the_vacuum_eV": {"HSE06": -3.38, "screened hybrid": -3.38, "r²SCAN+rVV10": -3.33, "rev-vdW-DF2": -2.97, "r²SCAN+rVV10 with spin–orbit coupling": -3.31}, "above_the_valence_band_eV": {"HSE06": 2.09, "screened hybrid": 2.39, "r²SCAN+rVV10": 2.02, "rev-vdW-DF2": 2.34, "r²SCAN+rVV10 with spin–orbit coupling": 1.78}, "below_the_conduction_band_eV": {"HSE06": -0.02, "screened hybrid": 0.19, "r²SCAN+rVV10": -0.31, "rev-vdW-DF2": -0.74, "r²SCAN+rVV10 with spin–orbit coupling": -0.36}, "notes_on_the_results": {"caution": ["At the charge -1, r²SCAN+rVV10 has another shape or spin than HSE06, and rev-vdW-DF2 starts from that."]}}], "agreement_of_the_methods": "HSE06, r²SCAN+rVV10 and rev-vdW-DF2 agree on the sign of the formation energy from the elements, and span 0.84 eV, or 50% of the largest. HSE06, screened hybrid, r²SCAN+rVV10 and rev-vdW-DF2 agree on its charge at mid-gap. From the vacuum, the 4 functionals' (+1/0) levels span 0.22 eV, or 11% of HSE06's gap. From the vacuum, the 4 functionals' (0/-1) levels span 0.17 eV, or 8% of HSE06's gap. From the vacuum, the 4 functionals' (-1/-2) levels span 0.41 eV, or 20% of HSE06's gap.", "states": [{"charge": 1, "method": "HSE06", "net_spin_μB": 2, "structure": "One Co lies 0.11 Å along the normal and 0.11 Å sideways from a site of W, with 1 O at 2.25 Å, 5 Se at 2.53 (×2) and 2.57 (×3) Å and 6 W at 3.17 (×2), 3.31 (×2) and 3.42 (×2) Å. One O lies 0.70 Å inwards and 0.20 Å sideways from a site of Se, with 2 W at 1.99 Å and 1 Co at 2.25 Å. The two sites are 2.52 Å apart. The Co and the O are 2.25 Å apart.", "largest_moments_μB": ["Co 2.35", "W -0.23", "W -0.23", "W -0.12", "W -0.12", "Se 0.10", "Se 0.10"], "Bader_charges_e": ["Co +0.83", "O -1.14"], "one_electron_levels_in_the_gap_eV": {"HSE06": ["0.77: up, empty, 61% on W, 34% on Se", "0.86: up, empty, 58% on W, 35% on Se, 5% on Co", "1.17: up, empty, 63% on W, 30% on Se", "1.01 (×2): down, empty, 53% on W, 32% on Se, 11% on Co"], "r²SCAN+rVV10 with spin–orbit coupling": ["0.38 (×2): empty", "0.57 (×2): empty", "0.82 (×2): empty", "1.22 (×2): empty"]}, "charge_correction_eV": 0.7, "nearest_atoms": ["Co 0.00 -0.99 -0.17", "O 0.00 0.99 0.89", "W 1.52 1.79 -0.11", "W -1.52 1.79 -0.11", "Se 1.61 -2.00 1.56", "Se -1.61 -2.00 1.56", "Se -1.68 -2.08 -1.71", "Se 1.69 -2.08 -1.71", "Se 0.00 0.88 -1.91", "Se 3.15 0.80 1.58", "Se -3.15 0.80 1.58", "Se -1.61 3.63 1.61", "Se 1.61 3.63 1.61", "W 3.30 -1.15 -0.04", "W -3.30 -1.15 -0.04", "W 1.67 -3.97 -0.04", "W -1.67 -3.97 -0.04", "W 0.00 4.60 -0.07"], "next_states_found": [{"higher_by_eV": {"HSE06": 0.11}, "net_spin_μB": 0, "structure": "One Co lies 0.27 Å along the normal and 0.33 Å sideways from a site of W, with 5 Se at 2.33 (×2), 2.41 (×2) and 2.54 Å and 4 W at 3.05 (×2) and 3.30 (×2) Å. One O lies 0.53 Å inwards and 0.42 Å sideways from a site of Se, with 2 W at 1.96 Å. The two sites are 2.52 Å apart. The Co and the O are 3.01 Å apart. Its moments are opposed (a broken-symmetry state), so this isn't a true gap between multiplets."}, {"higher_by_eV": {"HSE06": 0.13}, "net_spin_μB": 2, "structure": "One Co lies 0.07 Å along the normal and 0.18 Å sideways from a site of W, with 1 O at 2.17 Å, 5 Se at 2.46, 2.48 (×2), 2.52 and 2.60 Å and 4 W at 3.10 (×2), 3.27 and 3.32 Å. One O lies 0.71 Å inwards and 0.20 Å sideways from a site of Se, with 2 W at 1.97 and 2.01 Å and 1 Co at 2.17 Å. The two sites are 2.52 Å apart. The Co and the O are 2.17 Å apart."}]}, {"charge": 0, "method": "HSE06", "net_spin_μB": 3, "structure": "One Co lies 0.09 Å along the normal and 0.19 Å sideways from a site of W, with 1 O at 2.17 Å, 5 Se at 2.53 (×2), 2.57 and 2.59 (×2) Å and 4 W at 3.10, 3.12 and 3.29 (×2) Å. One O lies 0.71 Å inwards and 0.21 Å sideways from a site of Se, with 2 W at 1.98 and 2.00 Å and 1 Co at 2.17 Å. The two sites are 2.52 Å apart. The Co and the O are 2.18 Å apart.", "largest_moments_μB": ["Co 2.39", "W 0.26", "W 0.21", "W -0.21", "W -0.15", "W -0.13", "Se 0.13"], "Bader_charges_e": ["Co +0.85", "O -1.15"], "one_electron_levels_in_the_gap_eV": {"HSE06": ["0.12: up, filled, 82% on Se, 9% on Co, 8% on W", "0.22: up, filled, 62% on W, 35% on Se", "1.08: up, empty, 57% on W, 36% on Se, 5% on Co", "1.25: up, empty, 62% on W, 29% on Se, 5% on Co", "1.25: down, empty, 51% on W, 35% on Se, 13% on Co", "1.32: down, empty, 55% on W, 31% on Se, 11% on Co"], "r²SCAN+rVV10 with spin–orbit coupling": ["0.18: filled", "0.69 (×2): empty", "0.85: empty", "0.94: empty", "1.12: empty", "1.32: empty"]}, "nearest_atoms": ["Co 0.00 -0.96 -0.16", "O 0.00 0.96 0.87", "W 1.50 1.76 -0.13", "W -1.54 1.75 -0.14", "Se -1.58 -2.04 1.55", "Se 1.59 -2.05 1.57", "Se 1.65 -2.12 -1.69", "Se -1.64 -2.12 -1.70", "Se -0.01 0.90 -1.96", "Se 3.12 0.75 1.57", "Se -3.15 0.76 1.58", "Se -1.61 3.58 1.59", "Se 1.60 3.59 1.60", "W -3.27 -1.18 -0.05", "W 3.27 -1.20 -0.04", "W -1.64 -4.02 -0.03", "W 1.63 -4.04 -0.03", "W -0.01 4.57 -0.08"], "next_states_found": [{"higher_by_eV": {"HSE06": 0.15}, "net_spin_μB": 1, "structure": "One Co lies 0.09 Å along the normal and 0.27 Å sideways from a site of W, with 1 O at 2.13 Å, 5 Se at 2.51, 2.58 (×2) and 2.62 (×2) Å and 4 W at 3.04 (×2) and 3.31 (×2) Å. One O lies 0.69 Å inwards and 0.23 Å sideways from a site of Se, with 2 W at 1.98 Å and 1 Co at 2.13 Å. The two sites are 2.52 Å apart. The Co and the O are 2.14 Å apart. Its moments are opposed (a broken-symmetry state), so this isn't a true gap between multiplets."}, {"higher_by_eV": {"HSE06": 0.22}, "net_spin_μB": 1, "structure": "One Co lies 0.25 Å along the normal and 0.43 Å sideways from a site of W, with 5 Se at 2.31, 2.35 (×2), 2.41 and 2.56 Å and 3 W at 2.95, 3.02 and 3.20 Å. One O lies 0.54 Å inwards and 0.38 Å sideways from a site of Se, with 2 W at 1.93 and 1.98 Å. The two sites are 2.52 Å apart. The Co and the O are 3.04 Å apart."}]}, {"charge": -1, "method": "HSE06", "net_spin_μB": 4, "structure": "One Co lies 0.09 Å along the normal and 0.15 Å sideways from a site of W, with 1 O at 2.20 Å, 5 Se at 2.52, 2.54, 2.56 (×2) and 2.60 Å and 6 W at 3.10, 3.20, 3.25, 3.35 and 3.44 (×2) Å. One O lies 0.72 Å inwards and 0.18 Å sideways from a site of Se, with 2 W at 1.96 and 2.02 Å and 1 Co at 2.20 Å. The two sites are 2.52 Å apart. The Co and the O are 2.19 Å apart.", "largest_moments_μB": ["Co 2.48", "W 0.40", "W 0.20", "Se 0.18", "Se 0.18", "W -0.16", "W 0.13"], "Bader_charges_e": ["Co +0.89", "O -1.15"], "one_electron_levels_in_the_gap_eV": {"HSE06": ["0.25: up, filled, 82% on Se, 10% on Co, 8% on W", "0.41: up, filled, 58% on W, 37% on Se", "0.58: up, filled, 58% on W, 35% on Se, 5% on Co", "1.33: up, empty, 60% on W, 31% on Se, 5% on Co", "0.28: down, filled, 61% on W, 27% on Se, 10% on Co", "1.49: down, empty, 55% on W, 31% on Se, 12% on Co", "1.62: down, empty, 52% on W, 35% on Se, 11% on Co"], "r²SCAN+rVV10 with spin–orbit coupling": ["0.08: filled", "0.31: filled", "0.56: filled", "0.93: empty", "1.06: empty", "1.12: empty", "1.38: empty"]}, "charge_correction_eV": 0.77, "nearest_atoms": ["Co 0.03 -0.97 -0.16", "O -0.03 0.97 0.86", "W 1.45 1.79 -0.13", "W -1.59 1.78 -0.13", "Se -1.60 -1.98 1.55", "Se 1.59 -2.04 1.56", "Se 1.66 -2.12 -1.70", "Se -1.67 -2.06 -1.70", "Se -0.05 0.91 -1.95", "Se 3.10 0.78 1.56", "Se -3.19 0.80 1.58", "Se 1.57 3.62 1.60", "Se -1.64 3.62 1.60", "W 3.27 -1.18 -0.05", "W -3.31 -1.11 -0.05", "W -1.64 -3.98 -0.03", "W 1.63 -4.01 -0.03", "W -0.03 4.61 -0.07"], "next_states_found": [{"higher_by_eV": {"HSE06": 0.15}, "net_spin_μB": 2, "structure": "One Co lies 0.09 Å along the normal and 0.16 Å sideways from a site of W, with 1 O at 2.21 Å, 5 Se at 2.51, 2.53, 2.56 and 2.62 (×2) Å and 5 W at 3.09, 3.21, 3.24, 3.39 and 3.44 Å. One O lies 0.72 Å inwards and 0.18 Å sideways from a site of Se, with 2 W at 1.98 and 2.00 Å and 1 Co at 2.21 Å. The two sites are 2.52 Å apart. The Co and the O are 2.21 Å apart. Its moments are opposed (a broken-symmetry state), so this isn't a true gap between multiplets."}, {"higher_by_eV": {"HSE06": 0.32}, "net_spin_μB": 2, "structure": "One Co lies 0.23 Å along the normal and 0.49 Å sideways from a site of W, with 5 Se at 2.33 (×2), 2.37 (×2) and 2.67 Å and 4 W at 2.93 (×2) and 3.38 (×2) Å. One O lies 0.56 Å inwards and 0.35 Å sideways from a site of Se, with 2 W at 1.96 Å. The two sites are 2.52 Å apart. The Co and the O are 3.07 Å apart."}]}, {"charge": -2, "method": "HSE06", "net_spin_μB": 5, "structure": "One Co lies 0.09 Å along the normal and 0.12 Å sideways from a site of W, with 1 O at 2.18 Å, 5 Se at 2.52 (×2), 2.56 (×2) and 2.60 Å and 6 W at 3.16 (×2), 3.32 (×2) and 3.42 (×2) Å. One O lies 0.73 Å inwards and 0.15 Å sideways from a site of Se, with 2 W at 2.00 Å and 1 Co at 2.18 Å. The two sites are 2.52 Å apart. The Co and the O are 2.18 Å apart.", "largest_moments_μB": ["Co 2.57", "W 0.36", "W 0.36", "W 0.18", "W 0.18", "Se 0.16", "Se 0.16"], "Bader_charges_e": ["Co +0.93", "O -1.16"], "one_electron_levels_in_the_gap_eV": {"HSE06": ["0.45: up, filled, 82% on Se, 10% on Co, 8% on W", "0.58: up, filled, 56% on W, 40% on Se", "0.70: up, filled, 54% on W, 40% on Se, 5% on Co", "0.86: up, filled, 62% on W, 29% on Se, 5% on Co", "0.48: down, filled, 59% on W, 28% on Se, 11% on Co", "1.77: down, empty, 63% on W, 27% on Se, 8% on Co", "1.86: down, empty, 49% on W, 38% on Se, 12% on Co"], "r²SCAN+rVV10 with spin–orbit coupling": ["0.02: filled", "0.17: filled", "0.39: filled", "0.44: filled", "0.61: filled", "0.67: filled", "1.23: empty"]}, "charge_correction_eV": 3.05, "nearest_atoms": ["Co 0.00 -0.97 -0.15", "O 0.00 0.97 0.85", "W -1.53 1.80 -0.13", "W 1.53 1.80 -0.13", "Se 1.60 -1.98 1.56", "Se -1.60 -1.98 1.56", "Se 1.67 -2.05 -1.70", "Se -1.67 -2.05 -1.70", "Se 0.00 0.91 -1.96", "Se 3.16 0.82 1.57", "Se -3.16 0.82 1.57", "Se -1.60 3.63 1.60", "Se 1.60 3.63 1.60", "W 3.31 -1.11 -0.05", "W -3.31 -1.11 -0.05", "W 1.64 -3.97 -0.03", "W -1.64 -3.97 -0.03", "W 0.00 4.63 -0.07"], "next_states_found": [{"higher_by_eV": {"HSE06": 0.14}, "net_spin_μB": 3, "structure": "One Co lies 0.08 Å along the normal and 0.21 Å sideways from a site of W, with 1 O at 2.13 Å, 5 Se at 2.55 (×2), 2.58 (×2) and 2.60 Å and 4 W at 3.08, 3.12, 3.28 and 3.33 Å. One O lies 0.73 Å inwards and 0.19 Å sideways from a site of Se, with 2 W at 2.00 Å and 1 Co at 2.13 Å. The two sites are 2.52 Å apart. The Co and the O are 2.13 Å apart. Its moments are opposed (a broken-symmetry state), so this isn't a true gap between multiplets."}, {"higher_by_eV": {"HSE06": 0.42}, "net_spin_μB": 3, "structure": "One Co lies 0.19 Å along the normal and 0.44 Å sideways from a site of W, with 5 Se at 2.33 (×2), 2.37 (×2) and 2.75 Å and 4 W at 2.98, 3.02, 3.30 and 3.43 Å. One O lies 0.61 Å inwards and 0.32 Å sideways from a site of Se, with 2 W at 1.93 and 1.98 Å. The two sites are 2.52 Å apart. The Co and the O are 2.95 Å apart."}]}], "lowest_neutral_shapes_of_the_search": [{"method": "r²SCAN+rVV10, roughly, in the small cell", "above_the_lowest_eV": 0.0, "net_spin_μB": 1, "structure": "One Co lies 0.27 Å along the normal and 0.43 Å sideways from a site of W, with 5 Se at 2.30, 2.33, 2.36, 2.41 and 2.48 Å and 3 W at 2.94, 3.02 and 3.23 Å. One O lies 0.52 Å inwards and 0.37 Å sideways from a site of Se, with 2 W at 1.94 and 1.98 Å. The two sites are 2.53 Å apart. The Co and the O are 3.06 Å apart."}, {"method": "r²SCAN+rVV10, roughly, in the small cell", "above_the_lowest_eV": 0.14, "net_spin_μB": 3, "structure": "One Co lies 0.07 Å along the normal and 0.21 Å sideways from a site of W, with 1 O at 2.14 Å, 5 Se at 2.54 (×3) and 2.56 (×2) Å and 4 W at 3.07 (×2) and 3.30 (×2) Å. One O lies 0.68 Å inwards and 0.17 Å sideways from a site of Se, with 2 W at 2.00 Å and 1 Co at 2.14 Å. The two sites are 2.52 Å apart. The Co and the O are 2.13 Å apart."}, {"method": "r²SCAN+rVV10, roughly, in the small cell", "above_the_lowest_eV": 0.39, "net_spin_μB": 1, "structure": "One Co lies 0.36 Å along the normal and 0.58 Å sideways from a site of W, with 1 O at 2.00 Å, 4 Se at 2.31 (×2), 2.38 and 2.46 Å and 3 W at 2.74, 2.96 and 3.06 Å. From it, that site's other neighbours are 1 Se at 3.50 Å. One O lies 0.79 Å inwards and 0.11 Å sideways from a site of Se, with 2 W at 1.98 and 2.03 Å and 1 Co at 2.00 Å. The two sites are 2.53 Å apart. The Co and the O are 2.00 Å apart."}], "run_times": ["r²SCAN+rVV10 single point in our DFT code (48 atoms): 18 s on 4 vCPUs (AMD EPYC).", "r²SCAN+rVV10 rough relaxations of the search, up to eight in turn, in our DFT code, 20 runs (48 atoms): 92 to 2,344 s each on 4 vCPUs (AMD EPYC 9755).", "relaxations with a learned potential, and not DFT (48 atoms): 3 s on one shared H100.", "relaxations with the learned potential PET-MAD, and not DFT (48 atoms): 115 s on 16 vCPUs (AMD EPYC).", "r²SCAN+rVV10 single point in our DFT code, 7 runs (108 atoms): 47 to 220 s each on 16 vCPUs (AMD EPYC, AMD EPYC 9755, Intel Xeon 6975P-C).", "r²SCAN+rVV10 relaxation in our DFT code, 17 runs (108 atoms): 146 to 641 s each on 16 vCPUs (AMD EPYC 9755, Intel Xeon 6975P-C).", "HSE06 single point in our DFT code (108 atoms): 17 s on one H200.", "HSE06 relaxation in our DFT code, 20 runs (108 atoms): 15 to 80 s each on one H100.", "HSE06 search for a lower electronic state in our DFT code, 6 runs (108 atoms): 82 to 157 s each on one H100.", "r²SCAN+rVV10 search for a lower electronic state in our DFT code, 7 runs (108 atoms): 527 to 1,236 s each on 16 vCPUs (AMD EPYC 9755, Intel Xeon 6975P-C).", "screened hybrid single point in our DFT code (108 atoms): 36 s on one H200.", "screened hybrid single point with a search for a lower electronic state in our DFT code, 5 runs (108 atoms): 147 to 159 s each on one H100.", "rev-vdW-DF2 single point in our DFT code (108 atoms): 42 s on 16 vCPUs (AMD EPYC).", "rev-vdW-DF2 relaxation with a search for a lower electronic state in our DFT code, 5 runs (108 atoms): 222 to 683 s each on 16 vCPUs (AMD EPYC 9755, Intel Xeon 6975P-C, Intel Xeon Platinum 8375C, Intel Xeon Platinum 8488C).", "r²SCAN+rVV10 spin–orbit single point in our DFT code (108 atoms): 15 s on one H200.", "r²SCAN+rVV10 spin–orbit single point with a search for a lower electronic state in our DFT code, 5 runs (108 atoms): 26 to 156 s each on one H100."]}